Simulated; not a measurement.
{"formula": "Ti5Nb5As6", "space_group": "Amm2", "property": "plasma frequency and Fermi velocity", "method": {"name": "r²SCAN", "program": "The DFT code and BoltzTraP2 26.3.1", "known_error": "In our tests on 28 metals, its plasma frequencies missed the measured ones by 13% in the median and were mostly too high, most of all in the magnets Fe and FeSn, at 1.7 and 2.6 times the measured."}, "notes": ["BoltzTraP2 interpolated the bands from 959 irreducible k-points. The sums over the Fermi surface are at 300 K, without spin–orbit coupling. The plasma frequency is Drude's, unscreened. All electrons are taken to have one mean free path λ, which isn't calculated. Correlations that make electrons heavier are left out."], "values": {"plasma_frequency_eV": 1.66, "rms_fermi_velocity_1e5_m_per_s": 1.66, "resistivity_times_mean_free_path_1e-16_ohm_m2": 32.3, "lowest_plasma_frequency_eV": 1.57, "highest_plasma_frequency_eV": 1.74, "resistivity_times_mean_free_path_along_best_axis_1e-16_ohm_m2": 30.1, "resistivity_times_mean_free_path_along_worst_axis_1e-16_ohm_m2": 36.2}, "structure": {"cell": {"a": 5.18, "b": 13.062, "c": 7.619}, "sites": [["Ti", "2a", 0, 0, 0], ["Ti", "8f", 0.2467, 0.1674, 0.2337], ["Nb", "2b", 0.5, 0, 0.4991], ["Nb", "4d", 0, 0.133, 0.6003], ["Nb", "4e", 0.5, 0.1084, 0.8431], ["As", "2a", 0, 0, 0.3472], ["As", "2b", 0.5, 0, 0.1342], ["As", "4d", 0, 0.1882, 0.9256], ["As", "4e", 0.5, 0.2012, 0.5318]], "relaxed_in": "r²SCAN", "starting_structure": "a calculated one from the Alexandria database"}, "ground_state": {"method": "r²SCAN", "program": "dft", "energy_above_hull_meV_per_atom": 58, "magnetic_order": "none"}, "notes_on_the_results": {"notes": ["The plasma frequency is 1.74 eV along c, 1.68 along b and 1.57 along a, with a root mean square of 1.66. On their own k-mesh, these sums have 0.62 states per eV and atom at the Fermi level.", "The resistivity times λ is 30.1 × 10⁻¹⁶ Ω m² along c, 31.1 along b and 36.2 along a, with a harmonic mean of 32.3."]}, "run_times": {"this_property": ["r²SCAN single point with band energies, 7 runs (16 atoms, 168 k-points): from 11 s (bands at 60 k-points) to 3.6 min (bands at 959 k-points) on 16 vCPUs, summing to 11 min.", "BoltzTraP2, band interpolation and Boltzmann transport, 4 runs (16 atoms): from 4 s (10 bands, 60 irreducible k-points) to 9 s (11 bands, 959 irreducible k-points) on 4 vCPUs (AMD EPYC), summing to 22 s.", "Together these used 3.0 vCPU-hours."]}}